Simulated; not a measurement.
{"formula": "AgCrS2", "space_group": "P6_3/mmc", "property": "magnetic ordering temperature, exchange couplings and magnons", "method": {"name": "r²SCAN fit to collinear orders' energies, with a classical Monte Carlo", "program": "The DFT code and UppASD 6.0.2", "known_error": "On insulators in our tests, it came within a quarter of the measured ordering temperature for 8 of 17, and was mostly too high."}, "notes": ["The couplings are from the energies of collinear orders, with the relaxed crystal held. 11 runs were made, in cells of up to 32 atoms. The k-meshes have 18 to 98 points.", "The Curie–Weiss temperature is much rougher than an ordering temperature, and can have the wrong sign where couplings compete.", "A coupling's neighbours are the number of such pairs that an atom of its first site has, on average.", "With the same couplings, quantum spins S would have mean-field and Curie–Weiss temperatures (S + 1)/S times as large as these classical ones.", "For Cr, Mn, Fe and Ni, r²SCAN's couplings are about 1.2 to 2.2 times too strong (judging by Alaei et al., arXiv:2504.15764). Classical spins order too low, which partly hides that in the temperature.", "The remaining notes are on the crystal's structure and ground state.", "r²SCAN can choose the wrong magnetic order, or give one to a crystal that really has none."], "caution": "Some of these results are doubtful; see the notes after them.", "values": {"neel_temperature_K": null, "mean_field_temperature_K": 121, "curie_weiss_temperature_K": 92, "model_keeps_the_order": true, "magnon_bandwidth_meV": 36, "fastest_magnon_speed_km_per_s": 2.8, "mean_spins_with_what_they_induce_μB": {"Cr": 3.0}, "chief_couplings": [{"pair": "Cr–Cr", "distance_Å": 3.53, "neighbours": 6, "spins": "parallel", "J_meV": 6.21}, {"pair": "Cr–Cr", "distance_Å": 7.05, "neighbours": 6, "spins": "parallel", "J_meV": -1.61}, {"pair": "Cr–Cr", "distance_Å": 7.27, "neighbours": 2, "spins": "opposed", "J_meV": -1.88}]}, "measured": ["Measured on AgCrS2 (R3m): Curie-Weiss temperature -55 K."], "structure": {"cell": {"a": 3.527, "c": 14.537}, "sites": [["Ag", "2c", "1/3", "2/3", 0.25], ["Cr", "2a", 0, 0, 0], ["S", "4f", "1/3", "2/3", 0.0875]], "relaxed_in": "r²SCAN", "starting_structure": "a calculated one from the Alexandria database"}, "ground_state": {"method": "r²SCAN", "program": "dft", "energy_above_hull_meV_per_atom": 0, "magnetic_order": "antiferromagnetic"}, "notes_on_the_results": {"notes": ["They are fitted to E = −Σ J e·e over pairs of unit vectors, so a positive J favours parallel spins. There are 4 couplings, out to 7.3 Å, which take in those of longer bonds. Of the couplings, 1 is too small to tell from none, and taken as none. The fit misses the energies by 0.60 meV per spin, where those energies span 29 meV per spin. So large a misfit could hide weak couplings that matter, so the results are rough.", "All of one atom's couplings add up to: Cr +31.3 meV. In such a sum each counts as positive where it favours this order. In the model, parallel spins lie 3.8 meV per spin above this order, with the structure held.", "This order isn't quite stable in the model, but cooling it in UppASD finds nothing that is lower by a thousandth of its energy.", "In a classical Monte Carlo (UppASD) it orders at 55 K, against 121 K in mean field. In two directions or three the order has next to no stiffness against a slow twist, since its couplings are weak there, or cancel. The Monte Carlo's figure then rests on what little holds the order together, and on the shape of the sample that was simulated, so it isn't given as a value. Whether and where the real crystal orders would also depend on quantum fluctuations and on the anisotropy, which is left out.", "The magnons are from linear spin-wave theory without anisotropy. The long waves' speed in the slowest direction couldn't be settled.", "The remaining notes are on the crystal's structure and ground state.", "Without a U, the gap in r²SCAN of a compound with moments on an open d shell can be several times too narrow."]}, "run_times": {"this_property": ["r²SCAN single point, 8 runs (spin-polarised): from 5 s (8 atoms, 98 k-points) to 32 s (32 atoms, 18 k-points) on 4 vCPUs (AMD EPYC), summing to 2.0 min.", "r²SCAN single point, 3 runs (32 atoms, 20 k-points, spin-polarised): 7 to 10 s each on 16 vCPUs (AMD EPYC), summing to 27 s.", "UppASD, classical Heisenberg Monte Carlo temperature scan with the model's ground state and spin waves (2 spins and 14 couplings per cell, supercells of some thousands of spins): 97 s on 16 vCPUs (AMD EPYC).", "Together these used 41 vCPU-minutes."]}}